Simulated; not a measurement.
{"material": "P4/mmm CuAu(101) on I4₁md TaP(001)", "family": "joints between two conductors", "design": {"substrate": "TaP", "film": "CuAu", "fit": 1}, "method": "One abrupt interface between two stoichiometric slabs in vacuum, at 0 K, with the film strained to the substrate. Indices are on the axes of each space group's standard setting. Each crystal was relaxed beforehand in r²SCAN+rVV10 in VASP. The learned potential PET-MAD ranked its faces and endings, and with D3 chose the arrangement, and but for magnetic metals and some other magnets set the film's thinning and inner displacements and each slab's far face, which DFT holds as they are. On earlier builds of our DFT code (PAW, 480 eV, dipole correction), r²SCAN+rVV10 first relaxed up to 6 Å on each side of the interface, and the same atoms of each slab alone, for up to three pairs of endings. The reported pair is the one that then had the highest work of separation less the cost of its two cuts, which is the potential's less what the bare slabs gain in DFT. The (001) of TaP is cut with its metal outermost. Wherever its bare slab's outer plane isn't yet wholly of P, the method starts that slab again with its outer bilayer slid and turned over, so that each Ta lies over an atom of P in the next bilayer, and each P over one of Ta. The film is then joined to the substrate again. PET-MAD, with D3, tries 48 placings of the two relaxed slabs as rigid bodies, and r²SCAN+rVV10 relaxes the best. That cell ends 0.26 J/m² above the first, so the first is reported. In the reported joined cell, TaP's outer plane is still wholly of Ta. The other bare slab is the search's own, and may not be its lowest.", "check_against_measurements": {"summary": "The works were compared with published values for 30 pairs. The 6 pairs of solid elements, whose values rest on estimated surface energies, were 0.27 J/m² off (root mean square), but the 24 of a metal on a carbide, nitride or boride, mostly measured as liquid drops and then raised by 28% (the median by which the solid metals' calculated surface energies exceed their liquids' measured surface tensions), were 1.3 J/m² too high on average, and their differences hardly beat predicting none (1.15 against 1.26 J/m²). The work functions of 41 faces, nearly all of elements, were 0.31 eV off, and 0.11 eV too low on average. Works between other compounds, and the distance, are unchecked. About a fifth of the library was added after this comparison: most of its magnets, ordered alloys and semimetals, every crystal of over 24 atoms, and those with Pr, Nd or a noble gas.", "properties": {"work of separation": {"bar": "missed, with an error in a change of 1.18 J/m², against a bar of 0.45 and 1.44 for predicting no change", "least_change_taken_as_resolved": "1.45 J/m²"}, "contact potential": {"bar": "missed, with an error in a change of 0.41 eV, against a bar of 0.30 and 0.82 for predicting no change", "least_change_taken_as_resolved": "0.45 eV"}}}, "warnings": ["Nothing tests how far the two crystals would react in time, or whether this interface could be grown. Other faces, endings or oxygen contents can give very different values."], "caution": "Some of these results are doubtful; see the notes after them.", "substrate": {"formula": "TaP", "space_group": "I4_1md", "lattice_lengths_A": [3.318, 3.318, 11.35], "face": "(001)", "cells_in_the_ending": 1, "outer_planes_before_relaxing": "Ta, P at 0.9 Å, Ta at 2.8 Å", "on_the_relaxed_bare_face": "each element's outermost atom lies at a depth of 0.0 Å for P and 0.9 Å for Ta", "bare_work_function_eV": 4.43}, "film": {"formula": "CuAu", "space_group": "P4/mmm", "lattice_lengths_A": null, "face": "(101)", "cells_in_the_ending": 1, "outer_planes_before_relaxing": "CuAu, CuAu at 2.2 Å", "on_the_relaxed_bare_face": "each element's outermost atom lies at a depth of 0.0 Å for Au and 0.1 Å for Cu", "note": "The lattice lengths are the unstrained crystal's, and the bare levels the strained film's.", "bare_work_function_eV": 4.99}, "fit": null, "values": {"work_of_separation_J_per_m2": 2.11, "shortest_distance_across_A": 2.58, "contact_potential_eV": 0.56}, "standard_errors": {}, "definitions": {"work_of_separation_J_per_m2": "The energy to part the interface into two relaxed slabs, with the film still strained.", "shortest_distance_across_A": "The shortest distance between an atom of the substrate and one of the film.", "contact_potential_eV": "The film's work function less the substrate's, on the bare faces that join."}, "search": ["the learned potential PET-MAD, with D3's dispersion, relaxed 32 placings, and has a work of separation of 3.91 J/m² for this one, against its own bare slabs", "TaP ends, before relaxing and in one cell of its face, in Ta, P at 0.9 Å, Ta at 2.8 Å", "CuAu ends, before relaxing and in one cell of its face, in CuAu, CuAu at 2.2 Å", "CuAu's (101) is (111) on the fcc-like axes that are often used for it"], "other_endings": [], "bonding": "shortest distance across 2.58 Å (Cu–Ta, the film's atom first); contacts within 1.17 times their covalent radii and 0.7 Å of both atoms' shortest: Cu–Ta 12.1 per nm² at 2.58–3.05 Å, Au–Ta 18.2 per nm² at 2.68–3.21 Å", "structure": {"cell_A": [[3.318, 6.635, 0.0], [-6.635, 6.635, 0.0], [0.0, 0.0, 40.32]], "symbols": "P Ta P Ta P Ta P Ta P Ta P Ta P Ta P Ta P Ta P Ta P Ta P Ta P Ta P Ta P Ta P Ta P Ta P Ta P Ta P Ta P Ta P Ta P Ta P Ta P Ta P Ta P Ta P Ta P Ta P Ta Cu Au Cu Au Cu Au Cu Au Cu Au Cu Au Cu Au Cu Au Cu Au Cu Au Cu Au Cu Au Cu Au Cu Au Cu Au Cu Au Cu Au Cu Au Cu Au Cu Au Cu Au Cu Au Cu Au Cu Au Cu Au Cu Au Cu Au Cu Au Cu Au Cu Au", "substrate_atoms": 60, "positions_from_the_learned_potential_A": [[-1.66, 4.96, 7.44], [0.01, 9.94, 8.36], [-3.32, 4.97, 10.29], [-1.66, 3.31, 11.26], [-3.32, 3.32, 13.14], [-1.66, 4.98, 14.08], [-1.67, 3.33, 15.97], [-3.33, 4.98, 16.91], [-1.65, 5.03, 18.78], [0.03, 6.69, 19.57], [-1.66, 8.28, 7.44], [-3.31, 6.62, 8.36], [-3.32, 8.28, 10.29], [-1.66, 6.63, 11.26], [-3.32, 6.64, 13.14], [-1.66, 8.29, 14.08], [-1.68, 6.64, 15.97], [-3.33, 8.3, 16.91], [-1.64, 8.37, 18.8], [-3.24, 3.35, 19.66], [-1.66, 11.6, 7.44], [-3.31, 9.94, 8.36], [-3.32, 11.6, 10.29], [-1.66, 9.94, 11.26], [-3.32, 9.95, 13.14], [-4.98, 4.98, 14.08], [-1.67, 9.96, 15.97], [-3.32, 11.61, 16.92], [-1.67, 11.62, 18.85], [-3.29, 6.7, 19.68], [-4.97, 8.28, 7.44], [-3.31, 13.26, 8.36], [0.0, 1.65, 10.29], [-4.98, 6.63, 11.26], [-6.64, 6.64, 13.14], [-4.98, 8.29, 14.08], [-4.98, 6.63, 15.97], [0.01, 1.65, 16.87], [-5.02, 8.25, 18.8], [-3.37, 9.9, 19.69], [1.66, 4.96, 7.44], [0.01, 3.3, 8.36], [0.0, 4.97, 10.29], [-4.98, 9.94, 11.26], [0.0, 3.32, 13.14], [1.66, 4.98, 14.08], [-4.97, 9.95, 15.97], [-0.0, 4.98, 16.89], [1.63, 4.94, 18.79], [3.23, 6.61, 19.68], [1.66, 8.28, 7.44], [0.01, 6.62, 8.36], [0.0, 8.28, 10.29], [1.66, 6.63, 11.26], [0.0, 6.64, 13.14], [-1.66, 1.66, 14.08], [1.66, 6.63, 15.97], [-0.02, 8.3, 16.87], [-1.66, 1.66, 18.7], [-0.06, 3.3, 19.59], [1.65, 4.89, 32.79], [-5.31, 8.85, 32.88], [-3.88, 9.31, 30.69], [0.43, 4.0, 30.62], [1.87, 4.45, 28.48], [-5.1, 8.43, 28.48], [-3.61, 8.84, 26.37], [0.64, 3.49, 26.29], [-4.47, 10.57, 24.2], [-4.79, 7.94, 24.24], [-3.36, 8.26, 21.96], [1.1, 3.04, 21.99], [-0.34, 8.87, 32.79], [-0.66, 6.19, 32.88], [0.76, 6.66, 30.69], [-1.56, 7.98, 30.62], [-0.12, 8.43, 28.48], [-0.45, 5.78, 28.48], [1.02, 6.14, 26.24], [-1.28, 7.48, 26.28], [0.16, 7.84, 24.01], [-0.19, 5.18, 24.07], [1.19, 5.64, 21.77], [-1.21, 6.84, 21.95], [-5.65, 6.21, 32.79], [-2.65, 10.17, 32.88], [-1.23, 10.64, 30.69], [-3.55, 11.97, 30.62], [-5.43, 5.78, 28.48], [-2.45, 9.76, 28.48], [-0.96, 10.16, 26.31], [-3.31, 11.49, 26.33], [-5.1, 5.26, 24.22], [-2.19, 9.22, 24.18], [-0.96, 9.4, 21.94], [-3.07, 11.21, 22.03], [-1.0, 3.56, 32.79], [1.99, 7.52, 32.88], [0.1, 1.35, 30.69], [-2.22, 2.68, 30.62], [-0.79, 3.13, 28.48], [2.2, 7.11, 28.48], [0.3, 0.83, 26.29], [-1.98, 2.16, 26.26], [-0.53, 2.52, 24.01], [2.48, 6.55, 24.01], [-5.74, 7.1, 22.0], [1.62, 8.26, 21.63], [-2.99, 7.54, 32.79], [-3.32, 4.87, 32.88], [-1.89, 5.33, 30.69], [-4.21, 6.66, 30.62], [-2.78, 7.11, 28.48], [-3.11, 4.45, 28.48], [-1.66, 4.83, 26.27], [-3.96, 6.19, 26.36], [-2.56, 6.51, 24.17], [-2.83, 3.81, 24.1], [-1.32, 4.21, 21.8], [-3.69, 5.35, 21.96]], "relaxed_positions_A": [[-1.66, 4.96, 7.44], [0.01, 9.94, 8.36], [-3.32, 4.97, 10.29], [-1.66, 3.31, 11.26], [-3.32, 3.32, 13.14], [-1.66, 4.98, 14.08], [-1.66, 3.33, 15.96], [-3.32, 4.98, 16.94], [-1.64, 5.01, 18.83], [0.04, 6.7, 19.67], [-1.66, 8.28, 7.44], [-3.31, 6.62, 8.36], [-3.32, 8.28, 10.29], [-1.66, 6.63, 11.26], [-3.32, 6.64, 13.14], [-1.66, 8.29, 14.08], [-1.67, 6.63, 15.97], [-3.32, 8.3, 16.92], [-1.63, 8.35, 18.82], [-3.23, 3.32, 19.74], [-1.66, 11.6, 7.44], [-3.31, 9.94, 8.36], [-3.32, 11.6, 10.29], [-1.66, 9.94, 11.26], [-3.32, 9.95, 13.14], [-4.98, 4.98, 14.08], [-1.66, 9.96, 15.97], [-3.31, 11.61, 16.94], [-1.66, 11.61, 18.87], [-3.28, 6.7, 19.73], [-4.97, 8.28, 7.44], [-3.31, 13.26, 8.36], [0.0, 1.65, 10.29], [-4.98, 6.63, 11.26], [-6.64, 6.64, 13.14], [-4.98, 8.29, 14.08], [-4.97, 6.63, 15.97], [0.01, 1.66, 16.89], [-5.01, 8.25, 18.82], [-3.35, 9.89, 19.74], [1.66, 4.96, 7.44], [0.01, 3.3, 8.36], [0.0, 4.97, 10.29], [-4.98, 9.94, 11.26], [0.0, 3.32, 13.14], [1.66, 4.98, 14.08], [-4.97, 9.96, 15.97], [0.0, 4.98, 16.92], [1.64, 4.95, 18.83], [3.25, 6.61, 19.76], [1.66, 8.28, 7.44], [0.01, 6.62, 8.36], [0.0, 8.28, 10.29], [1.66, 6.63, 11.26], [0.0, 6.64, 13.14], [-1.66, 1.66, 14.08], [1.66, 6.63, 15.96], [-0.01, 8.3, 16.89], [-1.64, 1.66, 18.73], [-0.04, 3.28, 19.69], [1.59, 4.95, 32.89], [-5.36, 8.91, 32.98], [-3.94, 9.37, 30.79], [0.38, 4.06, 30.73], [1.81, 4.51, 28.58], [-5.15, 8.49, 28.58], [-3.63, 8.85, 26.47], [0.63, 3.5, 26.37], [-4.46, 10.59, 24.3], [-4.79, 7.95, 24.33], [-3.34, 8.26, 21.97], [1.12, 3.02, 22.1], [-0.4, 8.93, 32.89], [-0.72, 6.25, 32.98], [0.71, 6.72, 30.79], [-1.61, 8.04, 30.73], [-0.18, 8.49, 28.58], [-0.51, 5.84, 28.58], [1.01, 6.15, 26.34], [-1.31, 7.48, 26.37], [0.16, 7.82, 24.1], [-0.19, 5.18, 24.16], [1.23, 5.62, 21.82], [-1.21, 6.81, 22.07], [-5.7, 6.27, 32.89], [-2.71, 10.23, 32.98], [-1.29, 10.7, 30.79], [-3.6, 12.03, 30.73], [-5.49, 5.84, 28.58], [-2.5, 9.82, 28.58], [-0.99, 10.16, 26.41], [-3.32, 11.51, 26.42], [-5.11, 5.26, 24.3], [-2.21, 9.19, 24.27], [-0.92, 9.37, 22.06], [-3.04, 11.17, 22.09], [-1.06, 3.62, 32.89], [1.94, 7.58, 32.98], [0.04, 1.41, 30.79], [-2.28, 2.74, 30.73], [-0.84, 3.19, 28.58], [2.14, 7.17, 28.58], [0.28, 0.85, 26.38], [-2.0, 2.17, 26.35], [-0.55, 2.53, 24.09], [2.49, 6.56, 24.08], [-5.72, 7.09, 22.1], [1.63, 8.24, 21.72], [-3.05, 7.6, 32.89], [-3.37, 4.93, 32.98], [-1.95, 5.39, 30.79], [-4.27, 6.72, 30.73], [-2.83, 7.17, 28.58], [-3.16, 4.51, 28.58], [-1.68, 4.84, 26.36], [-3.99, 6.2, 26.46], [-2.59, 6.47, 24.26], [-2.85, 3.79, 24.18], [-1.33, 4.19, 21.88], [-3.7, 5.34, 22.01]], "largest_force_eV_per_A": 0.026}, "notes_on_the_results": {"warnings": ["TaP has few states at its Fermi level, which its faces, strain or doping can therefore move, and it's calculated without spin–orbit coupling.", "Alone, the slab of TaP has rearranged, moving an atom of Ta by 2.0 Å. Its bare levels are that slab's, and the work is measured against it.", "The calculated cell of CuAu differs in shape from its measured one by over 5%, so the fit and the strains may not be the real crystal's.", "The new slab is one more start, and not a search of the face's reconstructions, and the second joined cell is one more placing. A lower joined cell would have a higher work, and could have another line-up and dipole. The comparison with measurements had each search's own bare slabs and joined cell, so it doesn't test a work that is found this way."], "why_null": "Values of lattice_lengths_A and fit that aren't known to be sound are left out."}, "run_times": ["structure search with the learned potential PET-MAD and D3 (120 atoms): 196 s on 16 vCPUs (AMD EPYC).", "r²SCAN+rVV10 relaxation of a slab in our DFT code, 3 runs (60 to 120 atoms): 92 to 262 s each on 16 vCPUs (Intel Xeon).", "r²SCAN+rVV10 single point of a slab in our DFT code (120 atoms): 347 s on 60 vCPUs (AMD EPYC).", "r²SCAN+rVV10 single point of a slab in our DFT code, 2 runs (60 atoms): 207 to 288 s each on 16 vCPUs (Intel Xeon).", "r²SCAN+rVV10 single point of a slab in our DFT code (120 atoms): 720 s on 60 vCPUs (AMD EPYC).", "r²SCAN+rVV10 single point of a slab in our DFT code, 3 runs (60 atoms): 112 to 160 s each on 16 vCPUs (AMD EPYC).", "r²SCAN+rVV10 relaxation of a slab in our DFT code (60 atoms): 227 s on 8 vCPUs (Intel Xeon).", "search of a film's placings with the learned potential PET-MAD and D3 (120 atoms): 50 s on 16 vCPUs (AMD EPYC).", "r²SCAN+rVV10 relaxation of a slab in our DFT code (120 atoms): 236 s on 16 vCPUs (AMD EPYC).", "r²SCAN+rVV10 single point of a slab in our DFT code (120 atoms): 419 s on 32 vCPUs (AMD EPYC)."]}